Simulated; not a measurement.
{"formula": "MgZn3S4", "space_group": "P-43m", "property": "point defect", "of": {"defect": "Li on Zn's site"}, "method": {"name": "r²SCAN supercell at one k-point, searched from several starting structures in PBEsol, corrected for its size, and set against HSE06's band edges", "program": "VASP 6.6.1, with our DFT code for the band edges and the permittivity, and pydefect 0.10.1 for the correction", "known_error": "Twenty-four acceptors' levels were 0.26 eV from measured ones on average, and mostly too deep, and localised holes were up to 0.8 eV too deep; formation energies were 0.5 eV off for Schottky and Frenkel pairs, nearly all in halides, and a like calculation of neutral oxygen vacancies was 0.8 eV off."}, "notes": ["Charges from +1 to −1 were calculated, in a supercell of 48 atoms whose images lie 9.5 Å apart. There, at one mean-value k-point, away from Γ, VASP relaxed eight defect structures with PBEsol, and then, with r²SCAN, the best at each charge that the defect held. A relaxation stops, often at its first step in the second functional, once it is predicted to gain under 4 meV more in the first or 8 meV in the second, and that gain is counted. One that runs out of steps may have up to 50 meV left. The size correction (after Kumagai and Oba) uses a static permittivity of 8.0.", "The remaining notes are on the crystal's structure and ground state.", "The gap in r²SCAN is typically 20 to 30% too narrow, by our tests."], "caution": "Some of these results are doubtful; see the notes after them.", "structure": {"cell": {"a": 5.458}, "sites": [["Mg", "1a", 0, 0, 0], ["Zn", "3c", 0, 0.5, 0.5], ["S", "4e", 0.2562, 0.2562, 0.2562]], "relaxed_in": "r²SCAN", "starting_structure": "a calculated one from the Materials Project"}, "values": {"host_band_gap_eV": 3.57, "stable_charges": [0, -1], "further_charges_may_be_stable": true, "transition_levels": [{"charges": "0/-1", "above_valence_band_eV": 0.5, "below_conduction_band_eV": 3.07, "kind": "hole localised at the defect"}], "formation_energy_with_fermi_level_at_valence_band_top_eV": {"+1": 1.58, "0": 1.27, "-1": 1.77}, "formation_energy_with_fermi_level_in_mid_gap_eV": -0.01, "growth_for_these_energies": {"favours_the_defect": "most", "chemical_potentials_from_elements_at_0_K_eV": {"Li": -2.27, "Zn": -1.96}, "in_equilibrium_with": ["the phases into which the crystal would decompose, in its place", "elemental S", "solid ZnS from the Materials Project", "solid Li₂S from the Materials Project"]}, "unpaired_electrons": {"0": 1, "-1": 0}, "capture_of_a_carrier": {"charge_before": 0, "captures": "electron", "zero_phonon_line_eV": 3.07, "relaxation_energy_eV": 0.62, "mean_phonon_energy_meV": 30, "huang_rhys_factor": 20.6, "classical_barrier_to_nonradiative_capture_eV": 2.43, "emission_peak_if_radiative_eV": 2.45, "emission_width_at_300_K_eV": 0.44}}, "ground_state": {"method": "r²SCAN", "program": "our DFT code", "energy_above_hull_meV_per_atom": 19, "magnetic_order": "none"}, "notes_on_the_results": {"notes": ["Aligned by the mean electrostatic potential, HSE06's valence-band top lies 0.46 eV below r²SCAN's, and its conduction-band bottom 0.17 eV above r²SCAN's, whose gap is 2.94 eV with the supercell's settings. Unless it is said below, a deep level stays put while those edges move, so its depth changes by that edge's shift.", "At the level (0/−1) the hole is localised on a single S (one with 1 Li, 1 Mg and 2 Zn neighbours). Its energy is taken from the orbital that it empties, in the distorted cell with that orbital filled, since r²SCAN would spread it out, and moves with the valence-band top from r²SCAN to HSE06. It isn't known whether the defect can turn positive, since no starting structure put a second hole into the first one's distortion.", "At a charge of −1, it has 4 S at 2.39 Å, where Zn had 4 S at 2.34 Å. At a charge of 0 the defect has the localised hole. 62% of its orbital is on one S. The S's 2 bonds to Zn, of 2.30 Å, lengthen by 0.07 Å, its bond to Mg, of 2.38 Å, lengthens by 0.09 Å, and its bond to Li, of 2.39 Å, lengthens by 0.50 Å. The S moves 0.30 Å relative to those neighbours.", "At a charge of +1 it or the atoms near it can rearrange, but the best such structure that was found misses being stable by 0.31 eV where it comes nearest: it has 4 S at 2.28 to 2.43 Å, where Zn had 4 S at 2.34 Å, and lies 0.5 Å off the site, and 2 S atoms have moved 0.8 to 0.9 Å off their sites, and two S have formed a bond of 2.15 Å.", "These energies put the crystal 19 meV per atom above its competing phases of other formulas, which is within the functional's error, so it is taken as level with them, which narrows the chemical potentials' range or fixes them.", "At a charge of 0 the defect can capture an electron from the conduction-band bottom, which frees 3.07 eV. The atoms then move, by 2.7 amu^½ Å in mass-weighted distance, and give 0.62 eV to phonons, so the emission peaks at 2.45 eV. Of that relaxation, 0.15 eV is the correction for the cell's size, mostly for the ions' polarisation beyond it. The motion and its forces are only those within the cell. By the forces that set off that motion, the phonons' mean energy is 30 meV, and so the Huang–Rhys factor is 21. That makes the band 0.32 eV wide at half its height in the cold, and 0.44 eV at 300 K. The two states' parabolas cross 2.4 eV up, which is the classical barrier to capture without light. Any error in HSE06's gap passes into these energies. Stiff modes rule the phonons' mean energy, so the Huang–Rhys factor is a lower bound. In our tests in GaN, this method's emission peaks were 0.15 to 0.9 eV too low.", "With the Fermi level less than 1.80 eV below the conduction-band bottom its energy is below zero, so it would form until it had pushed the Fermi level back.", "Only the nearest neighbours are listed, so longer bonds may be left out. HSE06 often makes so wide a gap too narrow, by a few tenths of an eV or, in the widest, by over 2 eV, so levels may lie further from one edge or both than is given, and one just inside the true gap may be missed. The edges' error also passes into the formation energies of charged states, and of those with a shallow or localised carrier."]}, "run_times": {"this_property": ["Our DFT code, r²SCAN single point (8 atoms, 54 k-points): 6 s on 4 vCPUs (AMD EPYC).", "Our DFT code, HSE06 single point with band energies (8 atoms, 54 k-points, bands at 1 k-point): 13 s on 16 vCPUs (AMD EPYC).", "Our DFT code, r²SCAN single point with band energies (8 atoms, 108 k-points, bands at 4 k-points): 4 s on 4 vCPUs (AMD EPYC).", "Our DFT code, r²SCAN DFPT Γ-point phonons, permittivity and Born charges with their ground state (8 atoms, 5×5×5 k-mesh, further k-points of its own for the field's response): 27 s on 16 vCPUs (Intel Xeon).", "pydefect, finite-size charge corrections, 13 runs: 2 to 3 s each on 4 vCPUs (Intel Xeon), summing to 27 s.", "Its runs, timed or not, include those on the perfect crystal, and any on an element, but not those behind its hull of competing phases."]}}